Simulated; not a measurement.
{"formula": "NaTcH2Cl8", "space_group": "C2/m", "property": "relaxed structure and formation energy", "method": {"name": "r²SCAN+rVV10", "program": "dft", "known_error": "On molecular and organic crystals with hydrogen in our tests, none with a Hubbard U, it put 14 formation energies 0.1 eV per atom below their measured enthalpies, and made volumes 5% too small, on average. Its competing phases and elements may have used any of our builds. Put on one zero, their energies agreed within 0.13 meV per atom in nine of ten, but about one magnetic run in fifty ended in another state."}, "notes": ["The hull is built from a list of measured and predicted phases of these elements, in the same method. Most of those were relaxed by a learned potential and then loosely by DFT, which in a few left the potential's cell as it was.", "In our tests the cohesive energies of 22 transition metals missed by 0.4 eV per atom on average, and a compound carries its elements' errors in proportion.", "The density takes Tc's mass number as 98.", "The states at the Fermi level are averaged over about 0.1 eV.", "A label such as Cl1 counts that element's sites, in the structure's order.", "Through its 6 Cl, Na shares edges with 2 Tc. Through its 6 Cl, Tc shares edges with 2 Na.", "The formation energy is relative to bcc Na, hcp Tc, H₂ molecules and Cl₂ molecules.", "Our list of phases has no other structure of this formula, so none was compared.", "Technetium has no stable isotope, so this crystal is radioactive.", "Without a U, r²SCAN+rVV10 can turn an insulating oxide or halide with moments into a metal.", "r²SCAN+rVV10 can give a metal moments that are too large, or that the real one lacks, and can choose the wrong order."], "caution": "Some of these results are doubtful; see the notes after them.", "structure": {"cell": {"a": 9.655, "b": 7.179, "c": 7.694, "beta": 92.55}, "sites": [["Na", "2a", 0, 0, 0], ["Tc", "2c", 0, 0, 0.5], ["H", "4i", 0.2837, 0, 0.8122], ["Cl", "4i", 0.2388, 0, 0.5071], ["Cl", "4i", 0.2904, 0, 0.9812], ["Cl", "8j", 0.0038, 0.2315, 0.7124]], "relaxed_in": "r²SCAN+rVV10", "before_relaxation": {"source": "a calculated one from the Alexandria database", "space_group": "P-1", "cell": {"a": 6.393, "b": 6.63, "c": 7.916, "alpha": 88.92, "beta": 88.04, "gamma": 83.46}, "sites": [["Na", "1a", 0, 0, 0], ["Tc", "1b", 0, 0, 0.5], ["H", "2i", 0.251, 0.3098, 0.1973], ["Cl", "2i", 0.1982, 0.2732, 0.4742], ["Cl", "2i", 0.2136, 0.8276, 0.2906], ["Cl", "2i", 0.227, 0.8518, 0.7052], ["Cl", "2i", 0.271, 0.3135, 0.0318]]}}, "values": {"formation_energy_eV_per_atom": -1.002, "energy_above_hull_meV_per_atom": 34, "cohesive_energy_eV_per_atom": 2.91, "band_gap_eV": 0.0, "states_at_fermi_level_per_eV_per_atom": 0.31, "unenhanced_sommerfeld_coefficient_mJ_per_K2_per_mol_of_atoms": 0.73, "density_g_per_cm3": 2.53, "volume_Å3_per_atom": 22.2, "magnetic_order": "ferromagnetic", "kind_of_order_is_decided_in_this_method": false, "net_moment_μB_per_formula_unit": 2.0, "dimensions_of_bonding": 1, "is_polar": false, "nearest_neighbours_Å": {"H–Cl": 1.3, "Tc–Cl": 2.3, "Na–Cl": 2.77}, "neighbours": {"Na": "6 Cl (4 at 2.77 and 2 at 2.81 Å) [NaCl₆ octahedron, angles 74 to 106°]", "Tc": "6 Cl (2 at 2.30 and 4 at 2.33 Å) [TcCl₆ octahedron]", "H": "1 Cl at 1.30 Å, facing 1 Cl at 2.37 Å (Cl–H···Cl 172°)", "Cl1": "1 Tc at 2.30 Å", "Cl2": "1 H at 1.30 Å and 1 Na at 2.81 Å", "Cl3": "1 Tc at 2.33 Å and 1 Na at 2.77 Å"}, "shortest_distances_of_other_pairs_Å": {"Na–Tc": 3.85}, "lowest_mixture_of_other_formulas": [{"formula": "Na2TcCl6", "space_group": "P2_1/c", "share_of_atoms": 0.375, "formation_energy_eV_per_atom": -1.577, "structure_is_from": "Alexandria"}, {"formula": "HCl", "space_group": "Cmc2_1", "share_of_atoms": 0.333, "formation_energy_eV_per_atom": -0.632, "structure_is_from": "the Materials Project"}, {"formula": "TcCl4", "space_group": "Pbca", "share_of_atoms": 0.208, "formation_energy_eV_per_atom": -1.039, "structure_is_from": "the Materials Project"}, {"formula": "Cl2", "space_group": "Cmce", "share_of_atoms": 0.083, "formation_energy_eV_per_atom": -0.207, "structure_is_from": "the Materials Project"}], "energy_above_that_mixture_meV_per_atom": 34}, "notes_on_the_results": {"notes": ["DFT reaches this structure both by itself and after a learned potential has taken the relaxation's first steps. No distortion of lower symmetry was looked for, except any that an order of spins or orbitals brings, so the crystal may be unstable against one.", "The crystal's relaxation began in space group P-1 with 12 atoms in the primitive cell, and ended within 0.03 Å of the higher symmetry of space group C2/m.", "The strongest bonds, judged by their lengths, form chains, and the shortest contact between those is H–Cl at 2.99 Å. Between atoms other than H it is Cl–Cl at 3.52 Å.", "The magnetic order is undecided, since the lowest states are too close to rank with confidence."]}, "run_times": {"relaxation_and_ground_state": ["The learned potential PET-MAD, first guess at the structure, which DFT may not use (12 atoms): 11 s on 4 vCPUs (AMD EPYC).", "r²SCAN+rVV10 single point, 21 runs: from 3 s (12 atoms, 120 k-points, light settings) to 28 s (24 atoms, 50 k-points, spin-polarised, light settings) on 16 vCPUs, summing to 4.3 min.", "r²SCAN+rVV10 relaxation, 9 runs (spin-polarised): from 6 s (12 atoms, 60 k-points, 2 steps) to 2.4 min (24 atoms, 84 k-points, 11 steps) on 16 vCPUs, summing to 9.8 min.", "r²SCAN+rVV10 single point with band energies, 2 runs (12 atoms, 384 k-points, spin-polarised): 24 s (bands at 90 k-points) and 68 s (bands at 454 k-points) on 16 vCPUs.", "Together these used 4.2 vCPU-hours."]}}